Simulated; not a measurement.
{"step": "SiH2OCH(CH3)2* → SiHOCH(CH3)2* + H*", "face": "C49-TiSi₂(021)", "about": "Part of a network of reactions for the thermal atomic layer deposition of TiSi2 on itself. The slab was cut from the crystal at rev-vdW-DF2's lattice (a = 3.537, b = 13.585, c = 3.572 Å), and is 8.6 Å thick, with its lowest 56% of atoms held and Si outermost. In rev-vdW-DF2 it had the lowest surface energy, by only 0.1%, of 34 endings of 9 low-index faces that aren't polar, each in its smallest cell, at chemical potentials midway between those of the film's equilibria with its two neighbouring solids. In rev-vdW-DF2's tests of this slab with Cl, CO and an adatom, a finer k-mesh than the energies' moved an energy of adsorption by up to 0.010 eV (0.7%), a wider cell (where the site was the same) by 0.01 eV (0.8%), and more held layers by 0.04 eV (3.3%), where the percentages are of those energies' mean size. By rev-vdW-DF2's static energies this ending would take up more Si even at the film's Si-poor limit, so a lone fragment here binds to a face that would probably be partly covered. The solid TiSi2 of a cycle's reactions is the usual form, against which this one's static energy is -0.015 eV an atom in rev-vdW-DF2. The film is taken to be this form of the crystal, though it may grow in another, or be amorphous.", "method": "Plane-wave PAW DFT in our DFT code. rev-vdW-DF2 made the structures and vibrations, from starts that learned potentials proposed, and r²SCAN+rVV10, optB88-vdW and RPBE are single points on those structures. optB88-vdW is close kin to rev-vdW-DF2, so their agreement shows little, and RPBE has no dispersion, so it binds large fragments too weakly. A star marks what is adsorbed. Each fragment is alone in its cell on a clean face, where a film that grows is crowded and rough. Energies are electronic, with no zero-point energy unless they say so. The slab is Ti30Si60, with its lowest 50 atoms held, in a cell of 1.36 nm² by 27.5 Å, with a dipole correction. Its k-mesh is 2×2 shifted for structures and 3×3 for energies, which are extrapolated from a Gaussian smearing of 0.2 eV. Each energy had a search for lower electronic states. rev-vdW-DF2's also tested for a magnet, and the other methods have spin only where it found one. Wavenumbers are with the slab held still, so by the reduced mass the stretch of a bond to one of its atoms is too low, by up to about half where that atom is much the lighter. Reactants and products are each at their lowest found, and apart, from runs that aren't among those timed here. Atoms count as bonded within 1.22 times the sum of their covalent radii plus 0.1 Å, and hollows of different stacking aren't told apart.", "search": "The learned potential PET-MAD began 18 scans and 40 guesses with the bonds half made, and refined the lowest, which it also tried at 24 other places. Another learned potential climbed from 32 copies of the lowest tops. DFT tried 4 of the lowest paths, and a lower one may exist. Moves between sites and conformers are taken to be faster than the step. One calculator jumped between all these structures, which is the likely cause of any warning on its trajectory's energy.", "known_errors": ["Against 15 barriers of small molecules on Ru, Rh, Ir and NiAl, derived from measurements (three are those of functionals that match molecular beams, one of them RPBE), the mean absolute error was 0.41 eV (46% of the mean size) in rev-vdW-DF2, 0.50 (55%) in r²SCAN+rVV10, 0.35 (39%) in optB88-vdW and 0.16 (18%) in RPBE. On average rev-vdW-DF2 put the 7 from the gas 0.56 eV (77%) too low, the 5 splittings on the surface 0.29 eV (31%) too low and the 3 recombinations 0.28 eV (22%) too high. In rev-vdW-DF2, 29 differences between them of over 0.2 eV (0.87 on average) were 58% off, and 86% had the right sign. So rev-vdW-DF2 missed our pass mark (0.2 eV and 25%, with differences under 50% off and 85% right in sign). RPBE met it. Trends between faces are barely tested. No measured case had a halogen, a precursor or a large ligand, or was on Mo or a silicide.", "A random 162 steps were searched again on PET-MAD alone, about three times as hard and from another seed. In rev-vdW-DF2 its top was over 0.1 eV lower (about 14% of a typical barrier) in 24, and that much higher in 11. Only 10 of the lower ones were converged saddles that lead to the products, and those were at most 0.5 eV lower.", "As a test of the program alone, VASP made r²SCAN+rVV10 single points on the same structures for 1099 steps of smaller fragments without spin. Its barriers differed from our DFT code's by a mean 0.004 eV (0.6% of their mean size), and by at most 0.03."], "outcome": "The top is a saddle that was converged on DFT's forces, with a negative curvature along its mode. DFT relaxations from its two sides gave the structures before and after it. Those could stop at 0.05 eV/Å, so either may be a shelf and no true minimum.", "top_above_the_reactants_eV": {"rev-vdW-DF2": 0.47, "r²SCAN+rVV10": 0.55, "optB88-vdW": 0.52, "RPBE": 0.52, "range": "0.08 eV, 16% of their mean size (0.08 eV without RPBE)"}, "reaction_energy_eV": {"rev-vdW-DF2": -0.06, "r²SCAN+rVV10": -0.09, "optB88-vdW": -0.05, "RPBE": 0.27, "range": "0.36 eV, 306% of their mean size (0.04 eV without RPBE)", "signs": "differ, but only by RPBE's"}, "rates": {"about": "By transition-state theory, at kT/h over the highest in free energy of the top and the two sides, with no tunnelling, diffusion or count of equivalent paths. Where two fragments meet, a constant is per site, and is to be multiplied by both coverages. The adsorbate's atoms vibrate harmonically on a rigid slab, with imaginary modes and those under 50 cm⁻¹ raised to that, which understates the entropy of what is loosely bound.", "°C": [200, 300, 400], "forward": {"rev-vdW-DF2_zero_point_change_to_the_top_eV": -0.07, "rev-vdW-DF2_prefactor_over_the_top_at_300_°C_per_s": "4.4e+12", "log10_rate_constant_per_s": {"rev-vdW-DF2": [8.3, 9.1, 9.7], "r²SCAN+rVV10": [7.5, 8.5, 9.1], "optB88-vdW": [7.9, 8.7, 9.4], "RPBE": [7.8, 8.7, 9.3], "range": [0.8, 0.6, 0.6], "range_without_RPBE": [0.8, 0.6, 0.6]}}, "backward": {"rev-vdW-DF2_zero_point_change_to_the_top_eV": -0.03, "rev-vdW-DF2_prefactor_over_the_top_at_300_°C_per_s": "2.4e+13", "log10_rate_constant_per_s": {"rev-vdW-DF2": [8.1, 9.0, 9.7], "r²SCAN+rVV10": [6.9, 8.1, 8.9], "optB88-vdW": [7.7, 8.7, 9.4], "RPBE": [11.0, 11.5, 11.8], "range": [4.1, 3.4, 2.9], "range_without_RPBE": [1.2, 0.9, 0.8]}}}, "in_rev-vdW-DF2": {"apart": {"SiH2OCH(CH3)2*": "Si to 1 Si and 1 Ti; H to 1 Ti", "SiHOCH(CH3)2*": "O to 1 Ti; Si to 1 Si and 2 Ti", "H*": "H to 1 Si"}, "along_the_path": {"before": {"eV_against_the_top_on_the_structures_mesh": -0.45, "parting_Si12–H14_Å": 1.57, "bonded": "Si to 1 Si and 1 Ti; H to 1 Ti"}, "top": {"eV_against_the_top_on_the_structures_mesh": 0.0, "parting_Si12–H14_Å": 2.23, "bonded": "Si to 1 Si and 1 Ti; H to 1 Si and 1 Ti"}, "after": {"eV_against_the_top_on_the_structures_mesh": -0.07, "parting_Si12–H14_Å": 2.85, "bonded": "Si to 2 Si and 1 Ti; H to 1 Si and 1 Ti"}}, "at_the_top": {"bonds_to_the_slab_Å": {"Si12–Si(s)": [2.4], "Si12–Ti(s)": [2.62], "H14–Si(s)": [1.68], "H14–Ti(s)": [1.9]}, "own_bonds_Å": {"C1–C5": 1.52, "C5–C7": 1.52, "C5–O11": 1.45, "O11–Si12": 1.65, "Si12–H13": 1.49}, "bader_charge_e": -0.52, "bader_charges_e": {"C1": 0.03, "C5": 0.48, "C7": 0.03, "O11": -1.34, "Si12": 1.47}, "work_function_eV": {"clean": 4.95, "with_it": 4.68}, "d_band_centre_of_the_bonded_atoms_when_clean_eV": 1.01, "largest_move_of_a_slab_atom_Å": 0.21, "wavenumbers_cm-1": "64i 32 57 72 91 130 185 211 221 264 301 341 422 456 536 689 781 864 903 916 1000 1016 1090 1126 1156 1239 1315 1330 1348 1365 1422 1428 1437 1450 2135 2847 2935 2941 3002 3011 3015 3021", "structure_Å": "C1 0.00 0.00 3.53; H2 0.85 -0.69 3.62; H3 0.34 0.90 3.01; H4 -0.33 0.29 4.54; C5 -1.14 -0.67 2.78; H6 -0.80 -0.94 1.76; C7 -1.66 -1.92 3.47; H8 -2.01 -1.68 4.48; H9 -2.50 -2.35 2.90; H10 -0.87 -2.67 3.54; O11 -2.23 0.28 2.67; Si12 -2.98 0.83 1.31; H13 -4.15 1.54 1.87; H14 -0.91 0.85 0.47; Ti(s) -1.94 1.28 -1.06; Si(s) -3.74 -0.77 -0.32; Si(s) 0.55 1.55 0.02"}}, "notes_on_the_results": {"doubts": ["SiHOCH(CH3)2* moves an atom of the slab by 1.03 Å, so it doesn't simply lie on the face as that was cut."]}, "run_times": ["a search for a fragment's poses with the learned potential PET-MAD (104 atoms): 952 s on 16 vCPUs (AMD EPYC).", "a search for a step's saddles with the learned potential PET-MAD (104 atoms): 868 s on 16 vCPUs (Intel Xeon).", "rev-vdW-DF2 search for a saddle and its ends in our DFT code, with the learned potential PET-MAD choosing the steps, 2 runs (104 atoms): 328 to 1,886 s each on 16 vCPUs (AMD EPYC, Intel Xeon).", "rev-vdW-DF2 relaxation of a slab in our DFT code (90 atoms): 52 s on 16 vCPUs (Intel Xeon).", "rev-vdW-DF2 single point on a slab in our DFT code, with a search for lower electronic states, 3 runs (90 to 104 atoms): 22 to 396 s each on 16 vCPUs (AMD EPYC, Intel Xeon).", "r²SCAN+rVV10 single point on a slab in our DFT code, with a search for lower electronic states, 2 runs (90 to 104 atoms): 124 to 383 s each on 16 vCPUs (AMD EPYC, Intel Xeon).", "optB88-vdW single point on a slab in our DFT code, with a search for lower electronic states, 2 runs (90 to 104 atoms): 68 to 105 s each on 16 vCPUs (Intel Xeon).", "RPBE single point on a slab in our DFT code, with a search for lower electronic states, 2 runs (90 to 104 atoms): 38 to 97 s each on 16 vCPUs (AMD EPYC, Intel Xeon).", "searches for saddles and their ends with a learned potential, and not DFT (104 atoms): 29 s on one shared H100.", "rev-vdW-DF2 force constants of an adsorbate by finite differences in our DFT code, 3 runs (104 atoms): 656 to 1,076 s each on 16 vCPUs (Intel Xeon)."]}